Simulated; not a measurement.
{"formula": "Y4RhIr3", "space_group": "P4/mmm", "property": "plasma frequency and Fermi velocity", "method": {"name": "r²SCAN", "program": "The DFT code and BoltzTraP2 26.3.1", "known_error": "In our tests on 28 metals, its plasma frequencies missed the measured ones by 13% in the median and were mostly too high, most of all in the magnets Fe and FeSn, at 1.7 and 2.6 times the measured."}, "notes": ["BoltzTraP2 interpolated the bands from 5600 irreducible k-points. The sums over the Fermi surface are at 300 K, without spin–orbit coupling. The plasma frequency is Drude's, unscreened. All electrons are taken to have one mean free path λ, which isn't calculated. Correlations that make electrons heavier are left out.", "These are the figures of the magnetic order that is given, and can change much with that order."], "caution": "The crystal's structure or ground state is in some doubt; see the notes after the results.", "values": {"plasma_frequency_eV": 3.81, "rms_fermi_velocity_1e5_m_per_s": 6.1, "resistivity_times_mean_free_path_1e-16_ohm_m2": 23.4, "lowest_plasma_frequency_eV": 3.62, "highest_plasma_frequency_eV": 4.17, "resistivity_times_mean_free_path_along_best_axis_1e-16_ohm_m2": 20.4, "resistivity_times_mean_free_path_along_worst_axis_1e-16_ohm_m2": 25.4, "spin_polarisation_of_current_percent": 11}, "structure": {"cell": {"a": 4.859, "c": 6.758}, "sites": [["Y", "4i", 0, 0.5, 0.2503], ["Rh", "1a", 0, 0, 0], ["Ir", "1b", 0, 0, 0.5], ["Ir", "1c", 0.5, 0.5, 0], ["Ir", "1d", 0.5, 0.5, 0.5]], "relaxed_in": "r²SCAN", "starting_structure": "a calculated one from the Alexandria database"}, "ground_state": {"method": "r²SCAN", "program": "dft", "energy_above_hull_meV_per_atom": 2, "magnetic_order": "ferromagnetic", "kind_of_order_is_decided_in_this_method": false}, "notes_on_the_results": {"notes": ["The plasma frequency is 3.62 eV in the ab plane and 4.17 along c, with a root mean square of 3.81.", "The resistivity times λ is 25.4 × 10⁻¹⁶ Ω m² in the ab plane and 20.4 along c, with a harmonic mean of 23.4.", "The mean plasma frequency is 2.85 eV for the majority spin and 2.54 eV for the minority spin, which add in squares. In these sums the two spins have 0.18 and 0.12 states per eV and atom, with root-mean-square velocities of 5.92 and 6.36 × 10⁵ m/s. With one relaxation time, the current's spin polarisation is 11%, in favour of the majority spin.", "The remaining notes are on the crystal's structure and ground state.", "The magnetic order is undecided, since the lowest states are too close to rank with confidence. DFT often gives a metal weak moments that the real one lacks, so this one's may not be real."]}, "run_times": {"this_property": ["r²SCAN single point with band energies, 21 runs (8 atoms, 576 k-points, spin-polarised): from 16 s (bands at 135 k-points) to 36 s (bands at 700 k-points) on 16 vCPUs (AMD EPYC), summing to 9.6 min.", "BoltzTraP2, band interpolation and Boltzmann transport, 5 runs (8 atoms, 16 bands): from 21 s (135 irreducible k-points) to 53 s (2,100 irreducible k-points) on 4 vCPUs (AMD EPYC), summing to 2.5 min.", "BoltzTraP2, band interpolation and Boltzmann transport (8 atoms, 16 bands, 5,600 irreducible k-points): 2.7 min on 32 vCPUs (AMD EPYC).", "Together these used 4.2 vCPU-hours."]}}